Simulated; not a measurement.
{"formula": "TiIrSb", "space_group": "F-43m", "property": "refractive index and optical absorption", "method": {"name": "r²SCAN by independent particles, moved to HSE06's gap, without excitons, local fields, phonons or spin–orbit coupling", "program": "dft", "known_error": "In our tests on 54 crystals with direct gaps over 1.2 eV, it missed the refractive index measured below the gap by 3% on average, while Abbe numbers were about a quarter too high, and absorption near the edge was often only half the measured."}, "notes": ["If p, d or f levels of Ir and Sb form a band edge, spin–orbit coupling mixes them, which can brighten a weak or forbidden transition, though not one that parity forbids.", "The onsets share the error of HSE06's gap. In our tests on nine compounds of Pd, Pt or Ir without moments, none an oxide, fluoride or chloride, HSE06 missed the measured gap by 0.3 eV on average, either way.", "Coordinates of k are in the reciprocal axes of the conventional cell.", "The remaining notes are on the crystal's structure and ground state.", "With spin–orbit coupling a gap in r²SCAN is usually too narrow, so it needn't be nearer the real one than the gap without."], "caution": "Some of these results are doubtful; see the notes after them.", "structure": {"cell": {"a": 6.137}, "sites": [["Ti", "4a", 0, 0, 0], ["Ir", "4c", 0.25, 0.25, 0.25], ["Sb", "4b", 0.5, 0.5, 0.5]], "relaxed_in": "r²SCAN", "starting_structure": "a calculated one from the Alexandria database"}, "values": {"refractive_index_at_long_wavelengths": 3.79, "electronic_permittivity": 14.4, "refractive_index_at_589_nm": 4.52, "abbe_number": null, "onset_of_direct_absorption_at_1_per_μm_eV": 2.54, "onset_above_band_gap_eV": 0.85, "onset_of_direct_absorption_at_10_per_μm_eV": 2.62, "direct_absorption_at_589_nm_per_μm": 0, "efficiency_of_an_ideal_solar_cell_0.5_μm_thick_by_direct_absorption_percent": 7.1}, "ground_state": {"method": "r²SCAN", "program": "dft", "energy_above_hull_meV_per_atom": 0, "magnetic_order": "none"}, "notes_on_the_results": {"notes": ["Every transition is moved up by 0.59 eV, which makes the least direct gap 2.54 eV, as in HSE06. The band gap in HSE06 is 1.69 eV, and without phonons nothing is absorbed between the two.", "The transition across r²SCAN's least direct gap, at a point near k = (0.5, 0.5, 0), is weak: its Kane energy 2|p|²/m is 0.08 eV, as a mean over polarisations. The first transition at that point whose mean Kane energy is 1 eV or more lies 2.06 eV higher. But absorption is strong just above that gap, so the transition across the least direct gap doesn't describe the edge.", "Up to 10 eV, the mean ε₂, smoothed, has peaks of 37 at 3.2 eV, 24 at 4.6 eV, 11 at 6.8 eV and 11 at 7.6 eV.", "The index rises by 1.3074 from 656 to 486 nm, for an Abbe number of 2.7, which doesn't count, since the crystal absorbs at or near those wavelengths.", "Sunlight (AM1.5G) offers 22.7 mA/cm² above the band gap of 1.69 eV, of which a film 500 nm thick on a mirror, with no reflection at its front, absorbs 5.7 by direct transitions. With only the radiative loss of a perfect absorber with that gap, a film's efficiency would be 7.1%. With so indirect a gap a real film also absorbs with a phonon's help, as silicon does, and could be far more efficient.", "Spin–orbit coupling, which is left out, narrows the least direct gap by 0.10 eV, and may move the onsets by as much.", "The remaining notes are on the crystal's structure and ground state.", "Without spin–orbit coupling, a narrow gap in r²SCAN of a compound of Sb, Te, Hg or Tl can be too wide as well as too narrow."]}, "run_times": {"this_property": ["HSE06 single point with band energies (3 atoms, 6×6×6 k-mesh, bands at 2 k-points): 10 s on 16 vCPUs (AMD EPYC).", "r²SCAN single point with independent-particle optics, 2 runs (3 atoms, 7×7×7 k-mesh): 6 s (1 k-point for the optics, 16 empty bands) and 14 s (23 empty bands) on 4 vCPUs (AMD EPYC).", "Together these used 4.0 vCPU-minutes."]}}